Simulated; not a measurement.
{"formula": "ZrSeS2", "space_group": "P2_1/m", "property": "refractive index and optical absorption", "method": {"name": "r²SCAN+rVV10 by independent particles, moved to HSE06's gap, without excitons, local fields, phonons or spin–orbit coupling", "program": "dft", "known_error": "In our tests on 54 crystals with direct gaps over 1.2 eV, it missed the refractive index measured below the gap by 3% on average, while Abbe numbers were about a quarter too high, and absorption near the edge was often only half the measured."}, "notes": ["Local fields would lower the index and the absorption most for light polarised perpendicular to its layers. In our tests on four layered semiconductors, that index less the one within the layers was 0.2 to 0.6 too high, so a large birefringence may be half the real one, and a small one many times too small or of the wrong sign.", "The onsets share the error of HSE06's gap. In our tests on 150 semiconductors to which it gave 1 to 4 eV, HSE06 missed the measured gap by 0.3 eV on average, and was up to about 1 eV too narrow in ionic ones.", "Coordinates of k are in the reciprocal axes of the conventional cell."], "caution": "The crystal's structure or ground state is in some doubt; see the notes after the results.", "structure": {"cell": {"a": 5.345, "b": 3.687, "c": 9.122, "beta": 97.41}, "sites": [["Zr", "2e", 0.2139, 0.25, 0.3357], ["Se", "2e", 0.7367, 0.25, 0.4409], ["S", "2e", 0.0201, 0.25, 0.8316], ["S", "2e", 0.6325, 0.25, 0.8355]], "relaxed_in": "r²SCAN+rVV10", "starting_structure": "a calculated one from the Open Quantum Materials Database"}, "values": {"refractive_index_at_long_wavelengths": 2.84, "electronic_permittivity": 8.09, "refractive_index_at_589_nm": 3.08, "refractive_index_at_589_nm_by_polarisation": {"perpendicular to the ab plane": 2.91, "along b": 3.21, "along a": 3.21}, "birefringence_at_long_wavelengths": 0.331, "birefringence_at_589_nm": 0.3, "abbe_number": null, "onset_of_direct_absorption_at_1_per_μm_eV": 1.78, "onset_above_band_gap_eV": 0.5, "onset_of_direct_absorption_at_10_per_μm_eV": 2.45, "direct_absorption_at_589_nm_per_μm": 8.2, "efficiency_of_an_ideal_solar_cell_0.5_μm_thick_by_direct_absorption_percent": 18.9}, "ground_state": {"method": "r²SCAN+rVV10", "program": "dft", "energy_above_hull_meV_per_atom": 54, "magnetic_order": "none"}, "notes_on_the_results": {"notes": ["Every transition is moved up by 0.41 eV, which makes the least direct gap 1.35 eV, as in HSE06. The band gap in HSE06 is 1.28 eV, and without phonons nothing is absorbed between the two.", "The transition across r²SCAN+rVV10's least direct gap, at the zone-boundary point k = (0, 0, 0.5), is forbidden or nearly so: its Kane energy 2|p|²/m is under 0.01 eV. The first transition at that point whose mean Kane energy is 1 eV or more lies 0.57 eV higher.", "Direct absorption that is under 1 per μm, but can still matter in a thick piece, begins at the least direct gap of 1.35 eV.", "Some polarisation reaches 1 per μm at 1.76 eV, and at 2.18 eV all of them do, a spread of 0.41 eV. The first polarisation lies along b and the last perpendicular to the ab plane, 90° apart.", "Up to 8 eV, the mean ε₂, smoothed, has peaks of 2.6 at 2.5 eV, 13 at 4.8 eV and 12 at 6.1 eV.", "Light of 589 nm lies above the direct gap, so the index there is the real part of a complex one, which we haven't tested and which can change fast with the wavelength. The mean index doesn't rise from 656 nm to 486, where it is 3.36 and 3.04, so it has no Abbe number.", "Sunlight (AM1.5G) offers 36.3 mA/cm² above the band gap of 1.28 eV, of which a film 500 nm thick on a mirror, with no reflection at its front, absorbs 21.1 by direct transitions. With only the radiative loss of a perfect absorber with that gap, a film's efficiency would be 18.9%.", "The remaining notes are on the crystal's structure and ground state.", "The crystal lies 54 meV per atom above another structure of this formula, one from our own calculations in space group P2_1/m too but with its atoms arranged differently.", "At its size, the gap in r²SCAN+rVV10 is typically 20 to 40% too narrow, by our tests, and can be under half the real one."]}, "run_times": {"this_property": ["HSE06 single point with band energies (8 atoms, 80 k-points, bands at 4 k-points): 48 s on 16 vCPUs (AMD EPYC).", "r²SCAN+rVV10 single point with independent-particle optics, 2 runs (8 atoms, 180 k-points): 20 s (1 k-point for the optics, 23 empty bands) and 6.1 min (44 empty bands) on 4 vCPUs (AMD EPYC).", "Together these used 38 vCPU-minutes."]}}